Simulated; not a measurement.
{"formula": "C8H8N2OS", "space_group": "P-1", "property": "spin–orbit splittings at the band edges", "method": {"name": "r²SCAN with spin–orbit coupling", "program": "dft", "known_error": "In our tests on 11 semiconductors with no atom heavier than tellurium, r²SCAN's split-off energies were typically 5% under the measured ones (in Carrier and Wei, arXiv:cond-mat/0403409), while its gaps are usually too narrow, and its spin splittings have had only one test against measurement (Sakano et al., arXiv:1205.3005)."}, "notes": ["The bands, and so the gap, were made self-consistent with spin–orbit coupling, with no atom moved.", "The crystal has an inversion, which with time reversal keeps every level twofold, so no band's spins are split.", "Coordinates of k are in the reciprocal axes of the conventional cell.", "The remaining notes are on the crystal's structure and ground state.", "In a crystal of molecules, the gap in r²SCAN+rVV10 was typically 35 to 45% narrower than by G₀W₀ in our tests."], "structure": {"cell": {"a": 7.246, "b": 7.636, "c": 8.754, "alpha": 90.73, "beta": 113.96, "gamma": 118.96}, "sites": [["C", "2i", 0.0953, 0.0773, 0.2561], ["C", "2i", 0.1139, 0.7373, 0.1705], ["C", "2i", 0.1122, 0.2621, 0.2995], ["C", "2i", 0.1888, 0.9931, 0.3845], ["C", "2i", 0.2236, 0.3588, 0.4734], ["C", "2i", 0.2959, 0.0862, 0.5602], ["C", "2i", 0.3093, 0.2692, 0.6009], ["C", "2i", 0.3697, 0.5605, 0.7341], ["H", "2i", 0.0012, -0.0044, 0.1211], ["H", "2i", 0.0766, 0.3296, 0.9161], ["H", "2i", 0.0303, 0.3212, 0.1996], ["H", "2i", 0.1548, 0.6177, 0.1712], ["H", "2i", 0.2226, 0.8628, 0.1278], ["H", "2i", 0.2348, 0.6437, 0.5053], ["H", "2i", 0.3586, 0.0145, 0.658], ["H", "2i", 0.4568, 0.3657, 0.8766], ["O", "2i", 0.1741, 0.8109, 0.3451], ["N", "2i", 0.2661, 0.538, 0.5606], ["N", "2i", 0.3973, 0.3973, 0.7582], ["S", "2i", 0.4464, 0.7524, 0.8885]], "relaxed_in": "r²SCAN+rVV10", "starting_structure": "a measured one from the Crystallography Open Database"}, "values": {"r²SCAN_gap_without_the_coupling_eV": 3.02, "r²SCAN_gap_with_the_coupling_eV": 3.01, "valence_top_at": "near k = (−0.29, 0.33, 0.46)", "conduction_bottom_at": "near k = (−0.21, 0.37, 0.08)", "valence_spin_splitting_meV": 0, "valence_spin_splitting_coefficient_α_eV_Å": 0, "conduction_spin_splitting_meV": 0, "conduction_spin_splitting_coefficient_α_eV_Å": 0}, "ground_state": {"method": "r²SCAN+rVV10", "program": "dft", "energy_above_hull_meV_per_atom": 188, "magnetic_order": "none"}, "notes_on_the_results": {"notes": ["Without the coupling, neither edge is a threefold level that lies clear of the other bands, so no split-off energy is given."]}, "run_times": {"this_property": ["r²SCAN single point, 2 runs (40 atoms): 4 s (36 k-points) and 10 s (5×5×5 k-mesh) on 16 vCPUs (AMD EPYC).", "r²SCAN single point with band energies, 4 runs (40 atoms, 36 k-points): from 7 s (bands at 30 k-points) to 13 s (bands at 54 k-points) on 16 vCPUs (AMD EPYC), summing to 36 s.", "r²SCAN+SOC single point with band energies (40 atoms, 36 k-points, with a search for the band edges over many further k-points): 12 s on 16 vCPUs (AMD EPYC).", "Together these used 17 vCPU-minutes."]}}